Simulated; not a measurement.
{"material": "amorphous SiO₂/largely crystalline HfO₂ with an oxide layer of 75% Ca and 25% V", "family": "dipole layers between amorphous silica and largely crystalline hafnia", "design": {"dopant": "Ca", "codopant": "V", "share": 25}, "added_cations_1e14_per_cm2": {"Ca": 5.44, "V": 1.81}, "method": "Learned potentials made this structure. NEP89 quenched the two films, and PET-MAD relaxed them, and then, with every mass set to 25 u, melted the middle of the stack at 5000 K, held it at 3200 K for 4.5 ps, cooled it to 1400 K in 9 ps and then to 100 K, and relaxed it. r²SCAN at 500 eV (PAW, Γ point, dipole correction) then relaxed it for up to 12 steps, towards 0.12 eV/Å. Atoms tagged 0 stayed where the potentials put them, and those tagged 2 moved as one body. The undoped stacks' and crystalline oxides' values were calculated beforehand in the DFT code, with the same PAW files. A threshold shift is the vacuum step of a blank, which is the same stack with a layer of HfO₂, less this stack's.", "check_against_measurements": "This method missed its check: for six elements, differences between mean shifts were 0.32 V off, where 0.25 was allowed and predicting no change gives 0.44. That supports a large change's direction, and not its size. The other quantities are unchecked. No measured shift was compared for Ca. No measured shift was compared for V.", "limits": "There is no silicon channel, gate metal or fixed charge, and the layer was put at the interface by hand. The potentials have no explicit long-range electrostatics. PET-MAD's energies favour large dipoles more than r²SCAN's do, so it probably exaggerates differences between layers. The slab's free faces can set its gap. The melt's height is fixed by an assumed volume for each oxide, which the added thickness mostly repeats.", "note": "This is one small glass. Its step scatters from glass to glass by 0.6 to 1.2 V, depending on the layer, so only the mean of many is a prediction. A state's shares are as the DFT code divides it among the atoms, and another division would give other shares.", "zero_of_the_shifts": "The blank only adds HfO₂ to HfO₂, which should shift nothing, yet its vacuum step lies 0.26 ± 0.05 V from that of the stack with no layer, for an unknown cause. So the zero of these shifts is unsure by about that much, and those from the blank were mostly more negative than the measured ones.", "threshold_shift_of_all_cells_V": {"mean": -0.585, "standard_error": 0.078, "cells": 127, "mean_from_the_stack_with_no_layer": -0.326}, "r2SCAN": {"vacuum_step_hafnia_less_silica_eV": -0.114, "slab_gap_eV": 2.805, "highest_filled_state_shares": {"Si": 0.0, "O": 0.95, "Hf": 0.04, "V": 0.0, "Ca": 0.0}, "lowest_empty_state_shares": {"Si": 0.0, "O": 0.29, "Hf": 0.02, "V": 0.67, "Ca": 0.02}, "threshold_shift_V": -1.279, "largest_force_left_eV_per_angstrom": 0.041, "dopants": {"Ca": {"effective_coordination_number": 4.86, "oxygen_bond_angstrom": 2.327, "share_of_its_oxygens_on_Si": 0.19, "share_of_its_oxygens_on_Hf": 0.57}, "V": {"effective_coordination_number": 3.92, "oxygen_bond_angstrom": 1.711, "share_of_its_oxygens_on_Si": 0.0, "share_of_its_oxygens_on_Hf": 0.38}}, "Si_O_Si_bridges": 48, "oxygens_on_one_Si": 1, "O_O_bonds": 0}, "structure_from_the_learned_potentials": {"cell_angstrom": [10.5, 10.5, 29.0], "elements": "Si O O O O O O O O O Si Si O Si O O O O O Si O O Si Si Si O O Si O O O O O Si Si Si Si O O O Si O Si O O Si O Si O O O O O O O Si Si O O Si O Si Si O O Si O O O O O Si Hf Hf O Hf Hf O O O Hf O Hf O O O O O O O O O O O Hf Hf O O O O O O O O O O O Hf O O O Hf O Hf Hf O Hf O O Hf O Hf Hf O O Hf O O Hf O O Hf Hf O Hf O O O Hf O Hf O O Hf O O V Ca Ca O Ca O O V Ca O Ca O Ca O O O O", "tags": "0100100000001111101000011001101000111101010101101010101100100110000111101112121222122222222111221122211212211212121112121222111221112121111212211111111111111111111", "positions_angstrom": [[1.001, 0.464, 6.303], [0.824, 9.169, 9.982], [0.733, 9.462, 5.676], [10.414, 1.648, 5.961], [2.806, 8.73, 11.818], [9.079, 9.995, 8.64], [3.467, 5.588, 7.515], [7.79, 6.24, 5.315], [2.524, 7.428, 5.69], [0.857, 7.606, 7.627], [3.625, 1.691, 6.766], [9.263, 5.832, 5.897], [5.01, 1.584, 17.641], [4.206, 9.47, 11.602], [6.202, 1.899, 12.393], [7.549, 3.997, 12.247], [7.311, 6.592, 11.709], [1.061, 4.887, 7.864], [0.766, 10.244, 12.402], [0.24, 6.236, 8.257], [2.949, 3.075, 7.253], [9.174, 3.035, 7.994], [0.988, 7.881, 6.025], [8.127, 5.229, 11.376], [2.314, 3.678, 11.276], [4.939, 6.402, 5.366], [7.831, 2.153, 5.936], [0.131, 1.387, 12.135], [0.327, 6.307, 9.852], [4.55, 7.909, 7.447], [4.822, 1.796, 10.195], [6.599, 3.22, 7.994], [0.977, 0.293, 7.908], [2.572, 4.368, 8.127], [7.644, 2.417, 11.813], [0.054, 10.436, 9.243], [0.498, 6.086, 11.429], [7.445, 8.986, 10.494], [10.41, 6.859, 5.305], [5.411, 8.475, 12.096], [3.802, 6.824, 6.482], [7.736, 2.332, 10.2], [9.294, 2.764, 6.371], [8.064, 4.813, 9.788], [5.089, 1.95, 6.098], [6.471, 7.797, 11.034], [2.701, 4.025, 9.725], [7.906, 3.385, 8.971], [0.442, 1.664, 13.776], [3.947, 0.714, 8.0], [4.078, 0.433, 12.366], [9.305, 6.053, 7.521], [10.316, 0.983, 10.438], [6.349, 5.993, 7.476], [1.776, 5.144, 11.911], [4.688, 1.874, 11.806], [7.565, 9.588, 8.97], [6.233, 4.165, 5.54], [0.63, 7.54, 12.119], [6.339, 5.727, 5.87], [6.504, 0.295, 8.745], [4.969, 0.532, 9.198], [1.209, 8.956, 11.53], [2.498, 0.951, 5.855], [7.126, 8.416, 7.951], [6.422, 2.822, 6.407], [9.533, 4.225, 5.645], [9.642, 5.389, 11.928], [5.674, 7.156, 9.774], [3.683, 3.145, 12.064], [4.48, 9.734, 10.038], [5.906, 7.376, 8.182], [1.857, 2.876, 19.543], [8.869, 2.824, 19.442], [9.138, 1.613, 17.661], [8.849, 7.075, 23.267], [5.374, 8.124, 19.588], [1.845, 8.33, 21.682], [3.49, 9.504, 20.05], [1.848, 0.355, 21.877], [3.598, 9.742, 22.166], [5.347, 8.33, 21.684], [7.075, 5.531, 18.444], [0.101, 5.926, 23.69], [3.597, 3.119, 23.637], [8.848, 5.603, 21.88], [0.098, 8.365, 23.639], [5.346, 3.079, 21.681], [7.094, 3.118, 23.636], [7.097, 8.368, 23.642], [3.599, 0.679, 23.691], [1.894, 1.46, 17.992], [3.633, 4.246, 19.925], [8.477, 6.994, 17.784], [3.598, 4.49, 22.166], [0.098, 9.74, 22.168], [1.866, 4.269, 18.011], [3.754, 5.765, 16.087], [0.098, 3.117, 23.635], [7.097, 0.678, 23.695], [1.848, 3.08, 21.681], [7.1, 9.433, 19.973], [0.163, 4.22, 19.981], [3.598, 5.928, 23.693], [3.603, 6.969, 19.776], [8.847, 8.33, 21.684], [5.35, 0.354, 21.876], [0.124, 0.331, 18.254], [5.452, 4.229, 17.926], [5.347, 5.604, 21.877], [1.818, 9.366, 17.999], [7.097, 9.741, 22.17], [1.931, 6.869, 17.916], [1.849, 7.075, 23.264], [5.387, 2.86, 19.516], [7.043, 4.252, 20.033], [0.645, 8.239, 16.425], [8.847, 0.354, 21.881], [5.055, 9.404, 18.041], [5.348, 1.826, 23.264], [7.116, 6.924, 19.88], [8.848, 1.826, 23.266], [5.347, 7.076, 23.266], [7.096, 5.929, 23.69], [3.682, 1.693, 19.8], [3.505, 0.234, 18.399], [7.089, 1.802, 19.464], [0.098, 0.678, 23.691], [1.849, 1.827, 23.264], [8.839, 4.403, 18.102], [0.138, 9.497, 20.042], [1.835, 8.078, 19.61], [7.096, 4.491, 22.166], [0.332, 10.293, 16.104], [0.099, 4.491, 22.165], [6.778, 8.541, 16.036], [9.169, 9.387, 17.978], [0.087, 1.725, 19.783], [8.811, 8.22, 19.576], [1.85, 5.605, 21.874], [0.178, 5.444, 18.171], [3.594, 8.369, 23.636], [8.847, 3.08, 21.682], [3.592, 5.572, 18.228], [5.387, 6.758, 17.996], [4.617, 2.573, 14.992], [7.993, 7.41, 16.096], [1.923, 0.114, 14.493], [9.251, 1.165, 15.201], [1.166, 2.611, 11.539], [5.495, 4.531, 15.601], [7.276, 5.886, 15.748], [0.238, 6.114, 16.264], [5.111, 1.265, 15.892], [1.917, 5.857, 14.843], [9.347, 8.061, 15.28], [7.177, 0.127, 17.92], [6.758, 0.948, 15.646], [4.492, 8.129, 16.182], [0.002, 6.964, 19.523], [3.944, 10.475, 15.773], [2.067, 8.146, 15.149], [8.908, 1.649, 12.46]]}, "structure_after_r2SCAN": {"cell_angstrom": [10.5, 10.5, 29.0], "elements": "Si O O O O O O O O O Si Si O Si O O O O O Si O O Si Si Si O O Si O O O O O Si Si Si Si O O O Si O Si O O Si O Si O O O O O O O Si Si O O Si O Si Si O O Si O O O O O Si Hf Hf O Hf Hf O O O Hf O Hf O O O O O O O O O O O Hf Hf O O O O O O O O O O O Hf O O O Hf O Hf Hf O Hf O O Hf O Hf Hf O O Hf O O Hf O O Hf Hf O Hf O O O Hf O Hf O O Hf O O V Ca Ca O Ca O O V Ca O Ca O Ca O O O O", "tags": "0100100000001111101000011001101000111101010101101010101100100110000111101112121222122222222111221122211212211212121112121222111221112121111212211111111111111111111", "positions_angstrom": [[1.001, 0.464, 6.303], [0.789, 9.152, 9.966], [0.733, 9.462, 5.676], [10.414, 1.648, 5.961], [2.801, 8.718, 11.703], [9.079, 9.995, 8.64], [3.467, 5.588, 7.515], [7.79, 6.24, 5.315], [2.524, 7.428, 5.69], [0.857, 7.606, 7.627], [3.625, 1.691, 6.766], [9.263, 5.832, 5.897], [5.402, 1.876, 17.153], [4.198, 9.464, 11.564], [6.228, 1.822, 12.292], [7.516, 3.981, 12.242], [7.281, 6.577, 11.719], [1.061, 4.887, 7.864], [0.816, 10.328, 12.313], [0.24, 6.236, 8.257], [2.949, 3.075, 7.253], [9.174, 3.035, 7.994], [0.988, 7.881, 6.025], [8.111, 5.219, 11.379], [2.354, 3.732, 11.2], [4.939, 6.402, 5.366], [7.831, 2.153, 5.936], [0.216, 1.482, 11.954], [0.296, 6.318, 9.846], [4.55, 7.909, 7.447], [4.799, 1.821, 10.151], [6.599, 3.22, 7.994], [0.977, 0.293, 7.908], [2.572, 4.368, 8.127], [7.67, 2.399, 11.792], [0.052, 10.414, 9.218], [0.476, 6.099, 11.422], [7.444, 8.977, 10.492], [10.41, 6.859, 5.305], [5.389, 8.465, 12.092], [3.802, 6.824, 6.482], [7.755, 2.325, 10.18], [9.294, 2.764, 6.371], [8.045, 4.813, 9.789], [5.089, 1.95, 6.098], [6.465, 7.796, 11.036], [2.838, 4.146, 9.703], [7.906, 3.385, 8.971], [0.681, 1.936, 13.477], [3.947, 0.714, 8.0], [4.059, 0.444, 12.304], [9.305, 6.053, 7.521], [10.289, 0.994, 10.357], [6.349, 5.993, 7.476], [1.786, 5.175, 11.873], [4.696, 1.889, 11.762], [7.565, 9.588, 8.97], [6.233, 4.165, 5.54], [0.631, 7.554, 12.104], [6.339, 5.727, 5.87], [6.504, 0.295, 8.745], [4.976, 0.54, 9.188], [1.2, 8.978, 11.519], [2.498, 0.951, 5.855], [7.126, 8.416, 7.951], [6.422, 2.822, 6.407], [9.533, 4.225, 5.645], [9.628, 5.385, 11.914], [5.677, 7.151, 9.771], [3.676, 3.149, 12.023], [4.522, 9.73, 10.016], [5.906, 7.376, 8.182], [2.242, 3.146, 18.994], [9.244, 3.124, 18.91], [9.491, 1.896, 17.178], [9.23, 7.364, 22.709], [5.76, 8.388, 19.042], [2.226, 8.618, 21.124], [3.865, 9.772, 19.498], [2.23, 0.644, 21.319], [3.979, 10.03, 21.608], [5.729, 8.618, 21.126], [7.452, 5.809, 17.868], [0.482, 6.214, 23.132], [3.979, 3.407, 23.08], [9.229, 5.892, 21.323], [0.479, 8.654, 23.081], [5.728, 3.368, 21.123], [7.475, 3.406, 23.079], [7.478, 8.656, 23.084], [3.98, 0.967, 23.133], [2.263, 1.722, 17.457], [4.022, 4.527, 19.36], [8.79, 7.321, 17.196], [3.979, 4.779, 21.608], [0.479, 10.029, 21.611], [2.258, 4.528, 17.444], [4.156, 6.04, 15.527], [0.48, 3.406, 23.077], [7.478, 0.967, 23.138], [2.23, 3.369, 21.123], [7.469, 9.71, 19.436], [0.553, 4.515, 19.42], [3.98, 6.216, 23.135], [3.986, 7.234, 19.216], [9.228, 8.618, 21.126], [5.731, 0.643, 21.319], [0.489, 0.597, 17.772], [5.84, 4.505, 17.35], [5.728, 5.893, 21.32], [2.2, 9.628, 17.469], [7.479, 10.029, 21.613], [2.323, 7.13, 17.352], [2.231, 7.364, 22.706], [5.757, 3.155, 18.98], [7.417, 4.551, 19.467], [1.006, 8.498, 15.922], [9.228, 0.642, 21.324], [5.455, 9.682, 17.513], [5.73, 2.114, 22.707], [7.501, 7.195, 19.322], [9.229, 2.114, 22.708], [5.729, 7.364, 22.709], [7.478, 6.217, 23.133], [4.052, 1.97, 19.264], [3.877, 0.499, 17.868], [7.464, 2.103, 18.968], [0.48, 0.967, 23.134], [2.23, 2.116, 22.706], [9.226, 4.703, 17.555], [0.523, 9.772, 19.49], [2.225, 8.34, 19.066], [7.478, 4.78, 21.608], [0.663, 10.544, 15.668], [0.48, 4.78, 21.607], [7.114, 8.75, 15.366], [9.482, 9.704, 17.468], [0.468, 2.022, 19.266], [9.169, 8.494, 19.025], [2.232, 5.894, 21.316], [0.577, 5.7, 17.617], [3.975, 8.657, 23.078], [9.228, 3.368, 21.124], [3.984, 5.837, 17.668], [5.764, 7.038, 17.439], [4.916, 2.834, 14.548], [8.357, 7.656, 15.491], [2.249, 0.481, 14.2], [9.498, 1.344, 14.865], [1.18, 2.679, 11.176], [5.885, 4.805, 15.019], [7.695, 6.095, 15.165], [0.591, 6.388, 15.716], [5.46, 1.53, 15.429], [2.298, 6.134, 14.353], [9.723, 8.356, 14.74], [7.523, 0.436, 17.472], [7.097, 1.209, 15.166], [4.868, 8.394, 15.66], [0.372, 7.257, 18.912], [4.276, 10.752, 15.375], [2.425, 8.45, 14.654], [8.988, 1.7, 12.399]]}, "run_times": ["melt and quench of 2 cells with the learned potential PET-MAD, 64 runs (163 atoms): 2,409 to 5,309 s each on 4 vCPUs (AMD EPYC, Intel Xeon).", "r²SCAN relaxation, 127 runs (163 atoms): 123 to 1,104 s each on 16 vCPUs (AMD EPYC, Intel Xeon).", "HSE06 single point, 4 runs (163 atoms): 705 to 958 s each on 16 vCPUs (AMD EPYC, Intel Xeon)."]}